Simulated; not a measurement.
{"subject": "Diffusion of Ag in place of Si, with one Si vacancy, along the (110) twin boundary of NiSi (MnP type)", "series": ["Vacancies, alone or with a guest, diffusing along the (110) twin boundary of NiSi (MnP type), in which the moving element changes", "Diffusion of Ag in place of Si, with one Si vacancy, along grain boundaries of NiSi (MnP type), in which the boundary changes"], "method": "Plane-wave PAW r²SCAN, at a cutoff of 480 eV, with no spin–orbit coupling, zero-point energy, tunnelling or entropy. The periodic cell has 144 sites and one defect, 8.3 Å from its images. Its size is fixed, as are the atoms at its second boundary, 12.5 Å away. The perfect crystal's cell has 96 sites, and meshes that are about as dense. A learned potential proposed the defect's forms and the hops between them, some of several atoms at once, within about 4.5 Å of the boundary. An optimiser of ours then relaxed on r²SCAN's forces the forms that might be lowest, and the forms and saddles of the lowest routes, aiming at 0.03 eV/Å, on 6 k-points and with a Gaussian smearing of 0.25 eV. Those runs had no spin. It passed by those of the host's hops that the potential, corrected by the case's DFT results, put about 0.3 eV or more under their route's top. Hops in which atoms pass from site to site in a ring round the cell, or that take an antisite about half its width from the rest of the defect, were left out. Each relaxed hop was traced from end to end, in steps that move no atom by more than about 1 Å, so a short one may have no points but its ends and its top. No frequencies were calculated. Each energy is a single point on 36 k-points, with a search for lower electronic states, extrapolated from a smearing of 0.15 eV. There the program solves a few k-points and interpolates to the rest, and the search's trials take a coarser mesh. The other methods are such single points on r²SCAN's deciding structures, on 36 k-points, scaled to their own volume of NiSi: PBEsol (360 eV, lengths × 0.9978) and RPBE (360 eV, lengths × 1.0162). Lengths, charges and moments are r²SCAN's. A route is a chain of hops that carries Ag on without end, at least partly along the named direction, and its migration barrier is its highest point over that defect's lowest form. A guest and its vacancy or extra atom travel together, within about half the cell's width, so routes on which they part are left out. Of the host's atoms only Si was sent from site to site, so forms and routes with antisites weren't sought, though any that turned up count. They could raise or lower the barrier. Each migration barrier counts from the lowest state in its own cell, so where the boundary binds the mover it can have a higher one than the crystal and still carry more.", "known_errors": "In random cases without a gap, a second search, twice as hard and on another potential, changed the easiest direction's value by 0.03 eV on average (2% of the mean value), and by over 0.1 eV in 4 of 32, and the other direction's by 0.02 eV on average (1% of the mean value), and by over 0.1 eV in 3 of 32. In tests, mostly of metals' grain boundaries, a new search in a cell of about twice the area changed the easiest direction's value by 0.15 eV on average (8% of the mean value), and by over 0.1 eV in 7 of 12, and the other direction's by 0.13 eV on average (6% of the mean value), and by over 0.1 eV in 3 of 11. One ordered boundary or interface at 0 K isn't a real one, which is more disordered and has many routes. ", "lab_check": "Too few measurements could be compared to pass or fail our migration barriers in conducting compounds. The mean error of r²SCAN was 1.56 eV for 3 loosely measured activation energies of guests in films of TiN (205% of their size, with all of ours too high). Such measurements disagree widely, and a film may have open gaps between its grains.", "clean_boundary": {"method": "r²SCAN", "crystal": "MnP type", "disorientation_deg": 66.63, "energy_J_m2": 0.647, "excess_volume_A": -0.05, "work_of_separation_J_m2": 3.24, "roomiest_hole_radius_A": 1.94, "roomiest_hole_radius_in_the_bulk_A": 1.93, "repeat_in_coincidence_cells": 1, "found_by": "A search of 999 trials on interatomic potentials, ranked by the learned PET-MAD, varied the grains' slide, the boundary's number of atoms and its repeat, at the crystal's composition. r²SCAN relaxed the lowest candidates, and this is the lowest of those that ended soundly, or the simplest that ties with it."}, "in_the_perfect_crystal": [{"defect": "Ag in place of Si, with one Si vacancy", "searched": {"PET-MAD": {"starts": 53, "forms": 41, "paths": 292}, "r²SCAN": {"forms": 17, "paths": 5, "further_tops_looked_at": 3}}, "forms": [{"form": "A", "Ag": {"neighbours_A": {"Ni": [2.52, 2.52, 2.54, 2.56, 2.58, 2.62], "Si": [2.64, 2.7, 2.96, 2.98, 3.06]}, "next_atom_beyond_those_A": 3.18, "Voronoi_volume_A3": 14.2, "from_the_nearest_Si_site_A": 0.24, "Bader_charge_e": -0.06}, "emptiest_Si_site_before_it_was_emptied": {"neighbours_A": {"Ni": [2.26, 2.31, 2.31, 2.36, 2.39, 2.39], "Si": [2.65, 2.65]}, "next_atom_beyond_those_A": 3.16, "Voronoi_volume_A3": 12.3}, "nearest_atom_to_that_site_now_A": 1.93, "Ag_to_that_A": 4.44, "over_the_lowest_form_eV": {"r²SCAN": 0.0}}, {"form": "B", "Ag": {"neighbours_A": {"Ni": [2.49, 2.5, 2.5, 2.52, 2.52, 2.59], "Si": [2.67, 2.67]}, "next_atom_beyond_those_A": 2.96, "Voronoi_volume_A3": 14.1, "from_the_nearest_Si_site_A": 0.14, "Bader_charge_e": -0.08}, "emptiest_Si_site_before_it_was_emptied": {"neighbours_A": {"Ni": [2.26, 2.31, 2.31, 2.36, 2.39, 2.39], "Si": [2.65, 2.65]}, "next_atom_beyond_those_A": 3.16, "Voronoi_volume_A3": 12.3}, "nearest_atom_to_that_site_now_A": 2.25, "Ag_to_that_A": 7.29, "over_the_lowest_form_eV": {"r²SCAN": 0.04}}, {"form": "C", "Ag": {"neighbours_A": {"Ni": [2.5, 2.5, 2.51, 2.51, 2.53, 2.6], "Si": [2.65, 2.66]}, "next_atom_beyond_those_A": 2.99, "Voronoi_volume_A3": 14.1, "from_the_nearest_Si_site_A": 0.14, "Bader_charge_e": -0.08}, "emptiest_Si_site_before_it_was_emptied": {"neighbours_A": {"Ni": [2.26, 2.31, 2.31, 2.36, 2.39, 2.39], "Si": [2.65, 2.65]}, "next_atom_beyond_those_A": 3.16, "Voronoi_volume_A3": 12.3}, "nearest_atom_to_that_site_now_A": 2.24, "Ag_to_that_A": 5.39, "over_the_lowest_form_eV": {"r²SCAN": 0.07}}, {"form": "D", "Ag": {"neighbours_A": {"Ni": [2.44, 2.52, 2.53, 2.54, 2.55, 2.69], "Si": [2.59, 2.92, 3.03]}, "next_atom_beyond_those_A": 3.2, "Voronoi_volume_A3": 15.4, "from_the_nearest_Si_site_A": 0.25, "Bader_charge_e": -0.06}, "emptiest_Si_site_before_it_was_emptied": {"neighbours_A": {"Ni": [2.26, 2.31, 2.31, 2.36, 2.39, 2.39], "Si": [2.65, 2.65]}, "next_atom_beyond_those_A": 3.16, "Voronoi_volume_A3": 12.3}, "nearest_atom_to_that_site_now_A": 2.29, "Ag_to_that_A": 2.42, "over_the_lowest_form_eV": {"r²SCAN": 0.16}}], "main_hops": [{"hop": 1, "between_forms": ["D", "D"], "atoms_that_move_A": [["Ag", 2.21]], "Ag_at_the_top": {"neighbours_A": {"Ni": [2.37, 2.38, 2.87, 2.87, 2.92, 2.93, 3.02, 3.03], "Si": [2.62, 2.63, 2.89, 2.9]}, "next_atom_beyond_those_A": 3.71, "Voronoi_volume_A3": 16.0, "Bader_charge_e": -0.04}, "top_over_its_two_ends_eV": {"r²SCAN": [0.23, 0.23]}, "top_over_the_lowest_form_eV": {"r²SCAN": 0.38}}, {"hop": 2, "between_forms": ["A", "D"], "atoms_that_move_A": [["Si", 3.31]], "Si_at_the_top": {"neighbours_A": {"Ni": [2.17, 2.17, 2.19, 2.32], "Si": [2.29, 2.52]}, "next_atom_beyond_those_A": 2.82, "Voronoi_volume_A3": 12.5, "Bader_charge_e": 0.43}, "top_over_its_two_ends_eV": {"r²SCAN": [1.36, 1.2]}, "top_over_the_lowest_form_eV": {"r²SCAN": 1.36}}], "lowest_route_in_any_direction": {"hops_in_a_repeat": 14, "repeat_A": 3.35, "highest_hop": 2, "migration_barrier_eV": {"r²SCAN": 1.36, "PBEsol": 1.46, "RPBE": 1.24}}}], "at_the_boundary": [{"defect": "Ag in place of Si, with one Si vacancy", "searched": {"PET-MAD": {"starts": 146, "forms": 154, "paths": 717}, "r²SCAN": {"forms": 10, "paths": 7, "further_tops_looked_at": 5}}, "forms": [{"form": "A", "Ag": {"height_A": 0.13, "neighbours_A": {"Ni": [2.47, 2.54, 2.6, 2.69, 2.73, 2.76, 2.87, 2.94, 2.95], "Si": [2.6, 2.81, 2.99, 3.15]}, "next_atom_beyond_those_A": 3.66, "Voronoi_volume_A3": 15.1, "from_the_nearest_Si_site_A": 0.57, "Bader_charge_e": -0.05}, "emptiest_Si_site_before_it_was_emptied": {"height_A": 0.97, "neighbours_A": {"Ni": [2.28, 2.29, 2.29, 2.31, 2.33], "Si": [2.5, 2.54, 2.6]}, "next_atom_beyond_those_A": 3.17, "Voronoi_volume_A3": 12.1}, "nearest_atom_to_that_site_now_A": 1.93, "Ag_to_that_A": 1.93, "over_the_lowest_form_eV": {"r²SCAN": 0.0}}, {"form": "B", "Ag": {"height_A": 0.62, "neighbours_A": {"Si": [2.41, 2.6, 2.78, 3.05], "Ni": [2.51, 2.53, 2.54, 2.63, 2.65, 2.91, 2.98]}, "next_atom_beyond_those_A": 3.08, "Voronoi_volume_A3": 13.9, "from_the_nearest_Si_site_A": 0.36, "Bader_charge_e": -0.13}, "emptiest_Si_site_before_it_was_emptied": {"height_A": 0.97, "neighbours_A": {"Ni": [2.28, 2.29, 2.29, 2.31, 2.33], "Si": [2.5, 2.54, 2.6]}, "next_atom_beyond_those_A": 3.17, "Voronoi_volume_A3": 12.1}, "nearest_atom_to_that_site_now_A": 1.84, "Ag_to_that_A": 4.41, "over_the_lowest_form_eV": {"r²SCAN": 0.2}}, {"form": "C", "Ag": {"height_A": 0.5, "neighbours_A": {"Ni": [2.48, 2.5, 2.54, 2.57, 2.63, 2.71, 2.8], "Si": [2.57, 2.6]}, "next_atom_beyond_those_A": 3.11, "Voronoi_volume_A3": 14.5, "from_the_nearest_Si_site_A": 0.12, "Bader_charge_e": -0.09}, "emptiest_Si_site_before_it_was_emptied": {"height_A": 0.97, "neighbours_A": {"Ni": [2.28, 2.29, 2.29, 2.31, 2.33], "Si": [2.5, 2.54, 2.6]}, "next_atom_beyond_those_A": 3.17, "Voronoi_volume_A3": 12.1}, "nearest_atom_to_that_site_now_A": 2.16, "Ag_to_that_A": 2.5, "over_the_lowest_form_eV": {"r²SCAN": 0.33}}, {"form": "D", "Ag": {"height_A": 0.58, "neighbours_A": {"Ni": [2.51, 2.52, 2.54, 2.65, 2.66, 2.71, 2.87], "Si": [2.57, 2.66, 2.76, 3.0]}, "next_atom_beyond_those_A": 3.22, "Voronoi_volume_A3": 14.2, "from_the_nearest_Si_site_A": 0.23, "Bader_charge_e": -0.04}, "emptiest_Si_site_before_it_was_emptied": {"height_A": 1.93, "neighbours_A": {"Ni": [2.28, 2.29, 2.3, 2.34, 2.36, 2.4], "Si": [2.59, 2.66]}, "next_atom_beyond_those_A": 3.16, "Voronoi_volume_A3": 12.0}, "nearest_atom_to_that_site_now_A": 1.75, "Ag_to_that_A": 4.33, "over_the_lowest_form_eV": {"r²SCAN": 0.59}}], "main_hops": [{"hop": 1, "between_forms": ["A", "B"], "atoms_that_move_A": [["Si", 3.87], ["Ag", 1.73]], "Ag_at_the_top": {"height_A": 0.25, "neighbours_A": {"Ni": [2.56, 2.56, 2.63, 2.67, 2.68, 2.88, 3.12], "Si": [2.67, 2.82, 2.89, 3.03, 3.19]}, "next_atom_beyond_those_A": 3.28, "Voronoi_volume_A3": 15.9, "Bader_charge_e": 0.05}, "top_over_its_two_ends_eV": {"r²SCAN": [1.68, 1.48]}, "top_over_the_lowest_form_eV": {"r²SCAN": 1.68}}, {"hop": 2, "between_forms": ["B", "one that isn't listed"], "atoms_that_move_A": [["Si", 3.0]], "Si_at_the_top": {"height_A": 1.61, "neighbours_A": {"Ni": [2.16, 2.16, 2.17, 2.28, 2.4], "Si": [2.32, 2.48]}, "next_atom_beyond_those_A": 2.9, "Voronoi_volume_A3": 11.2, "Bader_charge_e": 0.54}, "top_over_the_lowest_form_eV": {"r²SCAN": 1.79}}, {"hop": 3, "between_forms": ["D", "C"], "atoms_that_move_A": [["Si", 3.1]], "Si_at_the_top": {"height_A": 1.64, "neighbours_A": {"Ni": [2.16, 2.16, 2.2, 2.29], "Si": [2.3, 2.47]}, "next_atom_beyond_those_A": 2.8, "Voronoi_volume_A3": 12.3, "Bader_charge_e": 0.45}, "top_over_its_two_ends_eV": {"r²SCAN": [1.27, 1.53]}, "top_over_the_lowest_form_eV": {"r²SCAN": 1.86}}], "lowest_route_along_[001]": {"hops_in_a_repeat": 16, "repeat_A": {"[001]": 5.57, "[1-10]": 6.11}, "highest_hop": 3, "migration_barrier_eV": {"r²SCAN": 1.86, "PBEsol": 1.91, "RPBE": 1.7}}, "lowest_route_along_[1-10]": {"hops_in_a_repeat": 16, "repeat_A": {"[001]": 5.57, "[1-10]": 6.11}, "highest_hop": 3, "migration_barrier_eV": {"r²SCAN": 1.86, "PBEsol": 1.91, "RPBE": 1.7}}}], "result": {"in the perfect crystal": {"migration_barrier_eV": {"r²SCAN": 1.36, "PBEsol": 1.46, "RPBE": 1.24}}, "along [001]": {"migration_barrier_eV": {"r²SCAN": 1.86, "PBEsol": 1.91, "RPBE": 1.7}}, "along [1-10]": {"migration_barrier_eV": {"r²SCAN": 1.86, "PBEsol": 1.91, "RPBE": 1.7}}, "segregation_energy_eV_negative_if_bound": {"r²SCAN": -1.35, "PBEsol": -1.32, "RPBE": -1.24}, "easiest_top_over_the_lowest_state_in_the_perfect_crystal_eV": {"r²SCAN": 0.51, "PBEsol": 0.59, "RPBE": 0.46}, "easiest_direction_less_the_perfect_crystal_eV": {"r²SCAN": 0.5, "PBEsol": 0.45, "RPBE": 0.46}, "agreement": "The methods agree on the sign. In r²SCAN, PBEsol and RPBE the migration barrier is higher along the boundary. They span 0.05 eV, or 10% of the largest.", "with_the_segregation_energy_counted": {"about": "That difference plus the segregation energy is the change in the activation energy of the flux that this defect carries, while it's dilute and in equilibrium with the perfect crystal. A strongly bound one soon fills its sites, and then gains less. Another defect may carry more.", "easiest_direction_less_the_perfect_crystal_eV": {"r²SCAN": -0.85, "PBEsol": -0.87, "RPBE": -0.78}, "agreement": "The methods agree on the sign. In r²SCAN, PBEsol and RPBE that flux has a lower activation energy along the boundary. They span 0.09 eV, or 10% of the largest."}, "log10_rates": {"about": "The common logarithm of (kT/h) exp(−E/kT), per second, with that migration barrier as E. The prefactor is assumed, and entropies and correlation are left out, so it may be off by a few powers of ten. It's for a defect that is already there.", "at_100_C": {"easiest direction": {"r²SCAN": -12.2, "PBEsol": -12.9, "RPBE": -10.1, "spread": 2.8}, "perfect crystal": {"r²SCAN": -5.5, "PBEsol": -6.8, "RPBE": -3.9, "spread": 2.9}}, "at_400_C": {"easiest direction": {"r²SCAN": -0.8, "PBEsol": -1.2, "RPBE": 0.4, "spread": 1.6}, "perfect crystal": {"r²SCAN": 3.0, "PBEsol": 2.2, "RPBE": 3.9, "spread": 1.7}}}}, "structures": {"of": "Ag in place of Si, with one Si vacancy, at the boundary, relaxed in r²SCAN", "cell_A": [[5.5689, 6.1081, 0.0], [-5.5689, 6.1081, 0.0], [0.0, 0.0, 25.0817]], "boundary_at_z_A": 12.54, "symbols": "Ni Ni Ni Ni Ni Ni Ni Ni Ni Ni Ni Ni Si Si Si Si Si Si Si Si Si Si Si Si Ni Ni Ni Ni Ni Ni Ni Ni Ni Ni Ni Ni Ni Ni Ni Ni Ni Ni Ni Ni Ni Ni Ni Ni Ni Ni Ni Ni Ni Ni Ni Ni Ni Ni Ni Ni Ni Ni Ni Ni Ni Ni Ni Ni Ni Ni Ni Ni Ni Ni Ni Ni Ni Ni Ni Ni Ni Ni Ni Ni Si Si Si Si Si Si Si Si Si Si Si Si Si Si Si Si Si Si Si Si Si Si Si Si Si Si Si Si Si Si Si Si Si Si Si Si Si Si Si Si Si Si Si Si Si Si Si Si Si Si Si Si Si Si Si Si Si Si Ag", "lowest_form_A": [[5.26, 5.53, 0.01], [3.11, 4.83, 1.3], [0.39, 1.62, 1.34], [3.17, 4.68, 23.75], [0.33, 1.78, 23.78], [2.47, 2.48, 25.08], [5.26, 11.64, 0.01], [3.11, 10.94, 1.3], [0.39, 7.73, 1.34], [3.17, 10.78, 23.75], [0.33, 7.89, 23.78], [2.47, 8.59, 25.08], [4.61, 3.31, 0.41], [3.81, 0.9, 0.97], [0.95, 5.47, 1.93], [3.74, 2.42, 23.15], [1.02, 3.96, 24.11], [1.82, 0.26, 24.67], [4.61, 9.42, 0.41], [3.81, 7.01, 0.97], [0.95, 11.58, 1.93], [3.74, 8.52, 23.15], [1.02, 10.06, 24.11], [1.82, 6.37, 24.67], [5.22, 3.76, 2.74], [2.46, 0.79, 2.87], [0.34, 5.92, 4.18], [3.13, 2.94, 4.2], [5.24, 1.96, 5.56], [2.45, 5.08, 5.58], [0.33, 4.09, 6.94], [3.13, 1.11, 7.04], [5.21, 0.16, 8.36], [2.44, 3.27, 8.35], [0.35, 2.29, 9.68], [3.11, 5.42, 9.74], [2.4, 1.41, 11.23], [5.18, 4.51, 11.02], [3.24, 3.58, 12.54], [0.3, 0.56, 12.55], [2.55, 1.18, 13.8], [5.08, 4.65, 13.97], [0.35, 2.32, 15.27], [3.09, 5.32, 15.47], [5.22, 0.17, 16.68], [2.44, 3.14, 16.73], [0.33, 4.13, 18.07], [3.12, 1.01, 18.12], [5.24, 2.01, 19.49], [2.44, 5.0, 19.55], [0.34, 5.99, 20.87], [3.13, 2.86, 20.91], [5.24, 3.84, 22.21], [2.44, 0.7, 22.34], [5.22, 9.87, 2.74], [2.46, 6.9, 2.87], [0.34, 12.04, 4.17], [3.13, 9.05, 4.2], [5.23, 8.07, 5.54], [2.45, 11.2, 5.58], [0.35, 10.21, 6.94], [3.12, 7.21, 7.01], [5.23, 6.23, 8.35], [2.45, 9.38, 8.41], [0.32, 8.35, 9.77], [3.14, 11.53, 9.82], [2.41, 7.53, 11.16], [5.31, 10.4, 11.19], [3.16, 9.79, 12.51], [0.42, 6.34, 12.48], [2.46, 7.28, 13.78], [5.26, 10.48, 13.86], [0.31, 8.47, 15.33], [3.15, 11.4, 15.31], [5.24, 6.28, 16.69], [2.45, 9.27, 16.71], [0.35, 10.24, 18.07], [3.12, 7.11, 18.1], [5.23, 8.12, 19.48], [2.45, 11.11, 19.53], [0.34, 12.1, 20.87], [3.13, 8.97, 20.91], [5.24, 9.95, 22.21], [2.44, 6.81, 22.34], [1.89, 3.08, 2.24], [4.67, 1.54, 3.28], [3.72, 5.17, 3.64], [0.94, 3.66, 4.65], [1.86, 1.24, 5.11], [4.64, 5.81, 6.08], [3.72, 3.37, 6.47], [0.93, 1.84, 7.46], [1.82, 5.52, 7.86], [4.65, 3.95, 8.88], [3.71, 1.58, 9.38], [0.91, 6.07, 10.25], [1.95, 3.65, 10.62], [3.73, 5.86, 12.1], [1.08, 2.71, 12.9], [1.86, 5.06, 13.56], [4.75, 0.61, 14.38], [3.71, 3.01, 14.76], [0.89, 4.55, 15.83], [1.89, 0.92, 16.13], [4.62, 2.43, 17.2], [3.72, 4.85, 17.64], [0.93, 0.29, 18.6], [1.86, 2.73, 19.0], [4.65, 4.27, 19.98], [3.72, 0.6, 20.42], [0.93, 2.1, 21.43], [1.88, 4.58, 21.8], [4.68, 0.03, 22.84], [1.89, 9.19, 2.24], [4.66, 7.64, 3.28], [3.72, 11.28, 3.64], [0.94, 9.77, 4.65], [1.86, 7.35, 5.11], [4.63, 11.92, 6.09], [3.71, 9.48, 6.48], [0.92, 7.98, 7.52], [1.86, 11.62, 7.89], [4.65, 10.13, 8.9], [3.7, 7.66, 9.27], [0.93, 12.25, 10.28], [1.79, 9.83, 10.68], [4.54, 8.27, 11.59], [3.78, 11.97, 12.12], [1.7, 11.21, 13.43], [4.58, 6.78, 14.48], [3.63, 9.1, 14.71], [0.93, 10.68, 15.78], [1.83, 7.06, 16.15], [4.63, 8.54, 17.17], [3.7, 10.98, 17.59], [0.92, 6.4, 18.6], [1.87, 8.83, 18.99], [4.64, 10.38, 19.98], [3.72, 6.71, 20.41], [0.93, 8.21, 21.44], [1.88, 10.69, 21.8], [4.68, 6.13, 22.84], [6.04, 2.69, 12.67]], "top_of_the_easiest_route_A": [[5.26, 5.53, 0.01], [3.11, 4.83, 1.3], [0.39, 1.62, 1.34], [3.17, 4.68, 23.75], [0.33, 1.78, 23.78], [2.47, 2.48, 25.08], [5.26, 11.64, 0.01], [3.11, 10.94, 1.3], [0.39, 7.73, 1.34], [3.17, 10.78, 23.75], [0.33, 7.89, 23.78], [2.47, 8.59, 25.08], [4.61, 3.31, 0.41], [3.81, 0.9, 0.97], [0.95, 5.47, 1.93], [3.74, 2.42, 23.15], [1.02, 3.96, 24.11], [1.82, 0.26, 24.67], [4.61, 9.42, 0.41], [3.81, 7.01, 0.97], [0.95, 11.58, 1.93], [3.74, 8.52, 23.15], [1.02, 10.06, 24.11], [1.82, 6.37, 24.67], [5.23, 3.75, 2.74], [2.46, 0.79, 2.87], [0.34, 5.9, 4.16], [3.13, 2.93, 4.21], [5.23, 1.96, 5.54], [2.46, 5.06, 5.55], [0.33, 4.06, 6.91], [3.12, 1.09, 7.03], [5.26, 0.1, 8.31], [2.48, 3.18, 8.4], [0.3, 2.24, 9.9], [3.08, 5.3, 9.56], [2.49, 1.45, 11.17], [5.8, 4.23, 11.43], [3.06, 3.48, 12.62], [0.43, 0.76, 12.4], [2.46, 1.3, 13.86], [5.14, 4.47, 13.93], [0.33, 2.36, 15.24], [3.13, 5.35, 15.37], [5.23, 0.21, 16.7], [2.43, 3.19, 16.75], [0.33, 4.17, 18.07], [3.11, 1.04, 18.13], [5.23, 2.04, 19.51], [2.44, 5.03, 19.54], [0.34, 6.0, 20.88], [3.12, 2.88, 20.91], [5.24, 3.85, 22.21], [2.43, 0.71, 22.34], [5.22, 9.87, 2.74], [2.46, 6.9, 2.87], [0.36, 12.02, 4.17], [3.13, 9.04, 4.22], [5.24, 8.04, 5.58], [2.44, 11.18, 5.62], [0.36, 10.17, 7.02], [3.15, 7.19, 6.96], [5.22, 6.25, 8.33], [2.49, 9.34, 8.43], [0.33, 8.35, 9.64], [3.18, 11.49, 9.91], [2.12, 7.82, 11.26], [5.32, 10.56, 11.29], [3.06, 9.87, 12.72], [0.33, 6.66, 12.56], [2.47, 7.42, 13.92], [5.2, 10.64, 13.91], [0.34, 8.47, 15.34], [3.08, 11.42, 15.3], [5.22, 6.33, 16.67], [2.43, 9.32, 16.74], [0.33, 10.27, 18.07], [3.13, 7.16, 18.13], [5.23, 8.15, 19.49], [2.44, 11.13, 19.52], [0.34, 12.11, 20.87], [3.12, 8.99, 20.91], [5.24, 9.96, 22.21], [2.44, 6.82, 22.35], [1.89, 3.08, 2.24], [4.66, 1.53, 3.28], [3.73, 5.16, 3.63], [0.94, 3.63, 4.65], [1.86, 1.23, 5.12], [4.67, 5.75, 6.08], [3.73, 3.36, 6.5], [0.92, 1.84, 7.55], [1.83, 5.46, 7.78], [4.85, 4.08, 9.1], [3.75, 1.48, 9.27], [0.99, 6.12, 10.26], [1.94, 3.72, 10.64], [4.65, 2.23, 11.55], [0.9, 2.89, 12.85], [1.8, 5.18, 13.48], [4.63, 0.69, 14.47], [3.66, 3.03, 14.82], [0.92, 4.6, 15.81], [1.86, 0.96, 16.16], [4.61, 2.46, 17.22], [3.71, 4.91, 17.61], [0.91, 0.32, 18.59], [1.85, 2.76, 19.01], [4.64, 4.3, 19.98], [3.72, 0.61, 20.43], [0.93, 2.12, 21.44], [1.87, 4.59, 21.81], [4.67, 0.03, 22.84], [1.9, 9.19, 2.25], [4.68, 7.64, 3.29], [3.7, 11.27, 3.65], [0.94, 9.78, 4.68], [1.84, 7.33, 5.09], [4.63, 11.91, 6.07], [3.7, 9.45, 6.5], [0.97, 7.93, 7.45], [1.89, 11.57, 7.97], [4.7, 10.13, 8.87], [3.5, 7.44, 9.24], [0.96, 12.16, 10.27], [3.9, 8.97, 10.9], [3.76, 12.04, 12.21], [0.98, 8.87, 13.07], [1.61, 11.4, 13.4], [4.66, 6.76, 14.33], [3.7, 9.14, 14.81], [0.9, 10.72, 15.79], [1.87, 7.06, 16.19], [4.63, 8.58, 17.18], [3.7, 11.02, 17.58], [0.93, 6.44, 18.61], [1.85, 8.87, 19.01], [4.63, 10.41, 19.98], [3.72, 6.73, 20.43], [0.93, 8.23, 21.44], [1.88, 10.71, 21.8], [4.67, 6.14, 22.84], [3.75, 5.88, 11.95]]}, "run_times": ["search for forms and paths on the learned potential PET-MAD (143 atoms): 6,512 s on 16 vCPUs (AMD EPYC).", "r²SCAN relaxations of forms, paths and saddles in the DFT code, 10 runs (143 atoms): 11 to 96 s each on one H100.", "force constants on the learned potential PET-MAD, from which DFT's optimiser starts, 7 runs (143 atoms): 38 to 253 s each on 8 vCPUs (AMD EPYC, Intel Xeon).", "search for forms and paths on the learned potential PET-MAD, 12 runs (95 to 143 atoms): 3 to 2,180 s each on 8 vCPUs (AMD EPYC, Intel Xeon).", "r²SCAN single point, with a search for lower electronic states, in the DFT code, 7 runs (143 atoms): 38 to 50 s each on one H100.", "PBEsol stresses of the perfect crystal, for its lattice, in the DFT code (8 atoms): 54 s on 16 vCPUs (AMD EPYC).", "PBEsol single point, with a search for lower electronic states, in the DFT code, 2 runs (143 atoms): 20 to 21 s each on one H100.", "RPBE stresses of the perfect crystal, for its lattice, in the DFT code (8 atoms): 49 s on 16 vCPUs (AMD EPYC).", "RPBE single point, with a search for lower electronic states, in the DFT code, 2 runs (143 atoms): 21 to 27 s each on one H100.", "r²SCAN single point, with a search for lower electronic states, in the DFT code (144 atoms): 32 s on one H200.", "PBEsol single point, with a search for lower electronic states, in the DFT code (144 atoms): 21 s on one H200.", "RPBE single point, with a search for lower electronic states, in the DFT code (144 atoms): 19 s on one H200.", "r²SCAN relaxations of forms, paths and saddles in the DFT code, 21 runs (95 atoms): 202 to 735 s each on 8 vCPUs (AMD EPYC 9755).", "r²SCAN single point, with a search for lower electronic states, in the DFT code, 7 runs (95 to 96 atoms): 413 to 759 s each on 8 vCPUs (AMD EPYC, AMD EPYC 9755).", "PBEsol single point, with a search for lower electronic states, in the DFT code, 4 runs (95 to 96 atoms): 172 to 297 s each on 8 vCPUs (AMD EPYC, AMD EPYC 9755).", "RPBE single point, with a search for lower electronic states, in the DFT code, 4 runs (95 to 96 atoms): 156 to 339 s each on 8 vCPUs (AMD EPYC, AMD EPYC 9755)."]}